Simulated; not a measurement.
{"formula": "Cs2Na2NpS4", "space_group": "C2/m", "property": "effective masses", "method": {"name": "r²SCAN+rVV10 without spin–orbit coupling or phonons, as the bare bands' conductivity masses, averaged over each edge's carriers at 300 K", "program": "The DFT code and BoltzTraP2 26.3.1"}, "notes": ["A carrier's mass is the harmonic mean over directions.", "The distance to the next band is the least at one k-point, among the states within 0.1 eV of the edge.", "The masses are averaged over magnetic domains.", "The moments are held in their order, which a real crystal may have lost at 300 K. Another order, even of nearly the same energy, can halve or double a heavy mass.", "Values are capped at 50 mₑ. A heavier mass is only rough, and the interpolation's noise can make it far too light.", "In reality an actinide's 5f bands are much changed by spin–orbit coupling and by correlation, which are left out, so the figures for any edge that is made of them are only a rough guide.", "The remaining notes are on the crystal's structure and ground state.", "A partly filled 5f shell has several states in r²SCAN, and a calculation can end in one that is up to 0.1 eV per atom above the lowest, with another gap and another ranking of the magnetic orders.", "The ground state's moments on neptunium are the spins alone, without the orbital moments that spin–orbit coupling brings. The real moments on neptunium, and their order, may be quite different, or they may vanish.", "r²SCAN puts the filled 5f levels of neptunium too high and the empty ones too low, so the real gap may be much wider than r²SCAN's.", "With spin–orbit coupling a gap in r²SCAN+rVV10 is usually too narrow, so it needn't be nearer the real one than the gap without.", "r²SCAN+rVV10 can choose the wrong magnetic order, or give one to a crystal that really has none."], "caution": "Some of these results are doubtful; see the notes after them.", "values": {"electron_mass_mₑ": 8.4, "electron_masses_by_direction_mₑ": {"along b": 3.2, "at 19° from the normal to the ab plane": 32, "at 19° from a": "over 50"}, "electron_density_of_states_mass_mₑ": 7.6, "effective_density_of_conduction_states_at_300_K_per_cm3": 5.2e+20, "distance_to_the_next_conduction_band_of_its_spin_eV": 0.02, "hole_mass_mₑ": 4.9, "hole_masses_by_direction_mₑ": {"along b": 2.0, "at 2° from c": 16, "at 2° from the normal to the bc plane": 27}, "hole_density_of_states_mass_mₑ": 5.0, "effective_density_of_valence_states_at_300_K_per_cm3": 2.8e+20, "distance_to_the_next_valence_band_of_its_spin_eV": 0.05}, "structure": {"cell": {"a": 15.907, "b": 4.275, "c": 8.007, "beta": 110.09}, "sites": [["Cs", "4i", 0.1368, 0, 0.5582], ["Na", "4i", 0.3205, 0, 0.0297], ["Np", "2a", 0, 0, 0], ["S", "4i", 0.1805, 0, 0.1627], ["S", "4i", 0.4927, 0, 0.2195]], "relaxed_in": "r²SCAN+rVV10", "starting_structure": "a calculated one from the Alexandria database"}, "ground_state": {"method": "r²SCAN+rVV10", "program": "dft", "energy_above_hull_meV_per_atom": 44, "magnetic_order": "antiferromagnetic"}, "notes_on_the_results": {"notes": ["Electrons: 3.18 mₑ along b, 31.5 at 19° from the normal to the ab plane and 91 at 19° from a, with a harmonic mean of 8.39. Their density-of-states mass, with all bands and valleys, is 7.59 mₑ. At the edge's own wavevector, the next band of its spin lies 0.20 eV higher. Among the states within 0.1 eV of the edge, that vertical distance falls to about 0.02 eV.", "The gap of these bands, 1.35 eV, is well under HSE06's, 2.67, so their edges may be other states than the real ones, or have other shapes.", "The magnetic cell is twice as large as the crystal's primitive cell. That folds the bands, so the next band can be the same one, brought from another wavevector."], "on_the_method": {"known_error": "We have no test on magnets or on bands as narrow as its electrons' and holes', whose masses depend strongly on the functional, and whose real carriers often hop as small polarons."}}, "run_times": {"this_property": ["r²SCAN+rVV10 single point with band energies, 5 runs (18 atoms, 80 k-points, spin-polarised): from 5.5 min (bands at 7 k-points) to 8.5 min (bands at 320 k-points) on 16 vCPUs (Intel Xeon), summing to 34 min.", "BoltzTraP2, band interpolation and Boltzmann transport (18 atoms, 16 bands, 330 irreducible k-points): 7 s on 4 vCPUs (AMD EPYC).", "Together these used 9.1 vCPU-hours."]}}